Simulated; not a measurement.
{"formula": "Cu2MnSiSe4", "space_group": "Pmn2_1", "property": "effective masses", "method": {"name": "r²SCAN without spin–orbit coupling or phonons, as the bare bands' conductivity masses, averaged over each edge's carriers at 300 K", "program": "The DFT code and BoltzTraP2 26.3.1", "known_error": "We have no test on magnets, whose masses depend strongly on the functional."}, "notes": ["A carrier's mass is the harmonic mean over directions.", "The distance to the next band is the least at one k-point, among the states within 0.1 eV of the edge.", "The masses are averaged over magnetic domains.", "The moments are held in their order, which a real crystal may have lost at 300 K. Another order, even of nearly the same energy, can halve or double a heavy mass.", "The remaining notes are on the crystal's structure and ground state.", "r²SCAN can choose the wrong magnetic order, or give one to a crystal that really has none."], "caution": "The crystal's structure or ground state is in some doubt; see the notes after the results.", "values": {"electron_mass_mₑ": 0.71, "electron_masses_by_direction_mₑ": {"along c": 0.55, "along a": 0.56, "along b": 1.5}, "electron_density_of_states_mass_mₑ": 0.57, "effective_density_of_conduction_states_at_300_K_per_cm3": 1.1e+19, "distance_to_the_next_conduction_band_of_its_spin_eV": 0.21, "hole_mass_mₑ": 1.2, "hole_masses_by_direction_mₑ": {"along a": 0.56, "along c": 2.4, "along b": 2.9}, "hole_density_of_states_mass_mₑ": 1.4, "effective_density_of_valence_states_at_300_K_per_cm3": 4.3e+19, "distance_to_the_next_valence_band_of_its_spin_eV": 0.05}, "structure": {"cell": {"a": 7.906, "b": 6.755, "c": 6.498}, "sites": [["Cu", "4b", 0.2521, 0.1765, 0], ["Mn", "2a", 0, 0.6544, 0.0099], ["Si", "2a", 0, 0.3257, 0.5094], ["Se", "2a", 0, 0.3085, 0.1552], ["Se", "2a", 0, 0.6488, 0.6181], ["Se", "4b", 0.2343, 0.161, 0.6314]], "relaxed_in": "r²SCAN", "starting_structure": "a calculated one from the Materials Project"}, "ground_state": {"method": "r²SCAN", "program": "dft", "energy_above_hull_meV_per_atom": 3, "magnetic_order": "antiferromagnetic"}, "notes_on_the_results": {"notes": ["The magnetic cell is twice as large as the crystal's primitive cell. That folds the bands, so the next band can be the same one, brought from another wavevector.", "The remaining notes are on the crystal's structure and ground state.", "Without a U, the gap in r²SCAN of a compound with moments on an open d shell can be several times too narrow."]}, "run_times": {"this_property": ["r²SCAN single point with band energies, 8 runs (32 atoms, 54 k-points, spin-polarised): from 88 s (bands at 30 k-points) to 7.7 min (bands at 257 k-points) on 16 vCPUs (AMD EPYC), summing to 39 min.", "BoltzTraP2, band interpolation and Boltzmann transport (32 atoms, 18 bands, 530 irreducible k-points): 15 s on 4 vCPUs (AMD EPYC).", "Together these used 10 vCPU-hours."]}}